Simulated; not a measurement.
{"formula": "ZrC", "space_group": "Fm-3m", "property": "sound speeds, the Debye temperature, and rough estimates of the thermal conductivity", "method": {"name": "Christoffel's equation for sound, starting from the crystal as relaxed in rev-vdW-DF2", "program": "VASP 6.6.1", "run_in": "rev-vdW-DF2", "by_quantity": ["Debye temperature, longitudinal speed of sound, transverse speed of sound: rev-vdW-DF2, from the elastic constants"], "in_general": "The elastic constants, from strained cells in the ground state's own method, give the speeds and the Debye temperature. Cahill's model gives the conductivity of a glass, and Slack's formula a rough one for the crystal, with no scattering calculated and the anharmonicity guessed from Poisson's ratio. In our test on 51 measured crystals, with r²SCAN's elastic constants, Slack's was typically off by a factor of 2.6, either way. The ground state's own program gives the stresses. Our own scripts fit the elastic constants to them, and apply the published formulas."}, "structure": {"cell": {"a": 4.695}, "sites": [["Zr", "4a", 0, 0, 0], ["C", "4b", 0.5, 0.5, 0.5]], "relaxed_in": "rev-vdW-DF2", "starting_structure": "a measured one from the Crystallography Open Database"}, "values": {"longitudinal_sound_speed_of_a_polycrystal_in_km/s": 8.26, "shear_sound_speed_of_a_polycrystal_in_km/s": 5.02, "Debye_mean_of_the_sound_speeds_in_km/s": 5.54, "highest_sound_speed_in_any_direction_in_km/s": 8.54, "lowest_sound_speed_in_any_direction_in_km/s": 4.8, "acoustic_impedance_of_a_polycrystal_in_MRayl": 54.7, "Debye_temperature_from_the_elastic_constants_in_K": 703, "least_lattice_thermal_conductivity_at_300_K_by_Cahill's_model_in_W/(m_K)": 1.38, "lattice_thermal_conductivity_at_300_K_by_Slack's_formula_in_W/(m_K)": null}, "notes_on_the_results": {"notes": ["Sound, from the elastic constants by VASP's rev-vdW-DF2: in a polycrystal 8.26 km/s lengthwise and 5.02 in shear, from a bulk modulus of 229 GPa, a shear modulus of 167 GPa and a density of 6.63 g/cm³. Its acoustic impedance is 54.7 MRayl.", "The three waves' speeds in km/s are 8.54, 4.80 and 4.80 along a. Over all directions they range from 4.80 to 8.54.", "Debye temperature: 703 K, from a mean speed of 5.54 km/s, which is over the single crystal's directions and weights the slowest waves most.", "Cahill's model gives 1.38 W/(m K) at 300 K for the conductivity that its lattice would have as a glass, which is roughly the least that it could have.", "In rev-vdW-DF2 it is a metal, whose electrons carry and scatter heat, so Slack's estimate is left out."]}, "run_times": {"this_calculation": ["The learned potential PET-OMat, finite-difference Hessian to precondition DFT's relaxation, 2 runs (2 atoms): 1 s each on 4 vCPUs (AMD EPYC).", "VASP, rev-vdW-DF2 relaxation in a fixed cell for the elastic constants, 2 runs (2 atoms, 25×25×25 k-mesh, 1 step): 97 s to 1.7 min each on 16 vCPUs (AMD EPYC).", "Together these used 53 vCPU-minutes."]}}